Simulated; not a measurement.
{"kind": "a ferroelectric domain wall's energy and its barrier to moving", "material": "CdS", "phase": "wurtzite (P6₃mc), whose non-polar parent has flat hexagonal layers. That phase is assumed, and needn't be the stable one, nor switch in practice", "condition": "a bulk crystal strained across its polar axis, by −3% in both directions, with c relaxed, as in a film", "wall": "180° wall on (11-20), the armchair inversion boundary", "method": "Plane-wave PAW DFT at 0 K, with no applied field and no zero-point energy, in our DFT code, whose builds are named with the runs below. The main method is r²SCAN+rVV10, on whose forces the structures were relaxed. The periodic cell has 60 sites and two walls, and is 30 Å long. Its first two vectors are the single domain's, and its third was free, under that domain's own stress, so that the energies are enthalpies. The two domains were joined at a plane and relaxed, from 3 starts. The learned potential PET-MAD then relaxed 15 shaken or shifted copies of one wall, and found no other low form that passed our tests. The step is a climbing elastic band of 7 images, on which one wall moves by 2.01 Å to its next like place, everywhere at once. PET-MAD relaxed 4 starting paths, and DFT 1 of them, with steps that the potential proposed. All that was done again in r²SCAN and PBEsol, each from its own relaxed crystal. The values in LDA and HSE06 are single points on the main method's structures, stretched to each one's own lattice, which tend to agree better than separate relaxations would. Our DFT code's energies are on a 3×3×1 k-mesh through Γ, where the relaxations had it shifted, at a cutoff of 390 eV (300 in HSE06). Its search for lower electronic states was on for each of those points, which were closed shells, without spin. A real wall moves far more easily, by small nuclei and with the help of heat.", "numerical_checks": "In a few early wurtzites and PbTiO₃, VASP's wall energies and barriers on the same structures lay within 3% of these. In 19 walls a search three times as wide changed no energy by over 0.1%, and lowered no barrier by over 3.4 mJ/m² (7%). In short cells of 17 wurtzites and PbTiO₃ the RPA's wall energies lay 3 to 14% over r²SCAN's, and its barriers within 9%. In AgI, CuI and CuBr its energies were 25 to 290% higher, and its barriers up to 41%. In nine fluorites its energies lay within 3%, but for the Pbca wall's, which were about 10 mJ/m² (35 to 71%) lower, and its barriers were up to 54% higher. In longer cells GaN's values moved by under 1%, and the energy and barrier of PbTiO₃'s 90° wall by 1.5 and 11%.", "series": ["The 180° wall on (11-20), the armchair inversion boundary, in bulk CdS that is strained across its polar axis, changing the biaxial strain"], "lab_check": "No measured barrier or binding energy was found, nor any directly measured wall energy, so those are unchecked. The main method met five of six marks on walls' structure and gap, which were set beforehand. At GaN's (10-10) wall one domain's Ga layers lie 7.5 pm along c from the other's N layers, against a measured 8 ± 1 (7% less), and the wall expands by 4.7 pm, against 0 ± 4, which is the miss (1.7% of the planes' spacing; Labat et al., doi:10.1021/acsnano.5b03857). That plane is lower than (11-20), as is seen. The gap there is unchanged within 0.4%, where luminescence suggests a fall of 0.55% (arXiv:1607.04036). That met its mark only barely, so small changes of a gap shouldn't be trusted. In GaN with 31% Sc, the steps between facing columns are 2% larger for the metals, and 15% smaller for N, than those imaged in a film that its authors modelled at that share (arXiv:2312.08645).", "wall_energy_mJ_per_m2": {"r²SCAN+rVV10": 174.2, "r²SCAN": 152.4, "PBEsol": 149.5, "LDA": 176.3, "HSE06": 136.5}, "barrier_to_one_step_mJ_per_m2": {"r²SCAN+rVV10": 130.9, "r²SCAN": 127.1, "PBEsol": 137.1, "LDA": 150.5, "HSE06": 126.8}, "agreement": "The methods agree on the sign of the wall's energy, and span 23% of the largest value. The methods agree on the sign of the barrier, and span 16% of the largest value.", "frame": "The wall lies in the xy plane, with the domain A above it and B below, and a step moves it upwards, so that B grows. From the non-polar parent, A's cations are shifted against its anions towards +x, and B's towards −x, and at a 90° wall both towards +z as well. A row is a line of atoms along x.", "in_r²SCAN+rVV10": {"single_domain": {"lattice_Å": {"a": 4.019, "c": 6.937}, "tensile_stress_GPa": {"a": -2.8, "c": 0.0}, "change_of_polarisation_as_the_wall_passes_by_Berry_phases_µC_per_cm2": 119.0}, "expansion_across_the_wall_pm": 14, "offset_of_A's_cation_lattice_from_B's_along_x_and_y_pm": [117, 0], "rows_across_the_wall": {"columns": "element, height above the wall (Å), shift along x (Å) from the middle of its three anions in the basal plane and the two along c", "rows": ["Cd -7.0 -0.953", "Cd -7.0 -0.953", "Cd -5.0 -0.960", "Cd -5.0 -0.960", "Cd -3.0 -0.956", "Cd -3.0 -0.956", "Cd -1.0 -0.773", "Cd -1.0 -0.773", "Cd 1.0 0.773", "Cd 1.0 0.773", "Cd 3.0 0.957", "Cd 3.0 0.957", "Cd 5.0 0.960", "Cd 5.0 0.960", "Cd 7.0 0.954", "Cd 7.0 0.954"]}, "bonds_and_charges": {"about": "An ion's neighbours are the counter-ions within 1.27 times the mean of its three shortest bonds.", "in_a_domain": {"Cd": {"ions_by_number_of_neighbours": {"4": 2}, "shortest_mean_longest_bond_Å": [2.509, 2.51, 2.514], "least_and_most_Bader_charge": [0.93, 0.93]}, "S": {"least_and_most_Bader_charge": [-0.93, -0.93]}}, "within_2.9_Å_of_the_wall": {"Cd": {"ions_by_number_of_neighbours": {"4": 4}, "shortest_mean_longest_bond_Å": [2.471, 2.508, 2.555], "least_and_most_Bader_charge": [0.94, 0.94]}, "S": {"least_and_most_Bader_charge": [-0.94, -0.94]}}, "the_same_at_the_top_of_the_step": {"Cd": {"ions_by_number_of_neighbours": {"3": 1, "4": 5}, "shortest_mean_longest_bond_Å": [2.453, 2.499, 2.62], "least_and_most_Bader_charge": [0.93, 0.94]}, "S": {"least_and_most_Bader_charge": [-1.0, -0.92]}}}, "step": {"wall's_area_in_the_cell_Å2": 48.3, "images'_energies_meV": [0, 98, 314, 395, 285, 395, 312, 97, 0], "share_of_the_step's_dipole_by_formal_charges": [0.0, 0.08, 0.2, 0.31, 0.5, 0.69, 0.8, 0.92, 1.0], "furthest_move": "Cd, by 1.11 Å", "order": "The cell's 2 moving rows go one after another.", "field_that_would_tilt_every_image_below_the_start_to_first_order_MV_per_cm": 22.0}}, "in_r²SCAN": {"lattice_Å": {"a": 4.038, "c": 6.96}, "tensile_stress_GPa": {"a": -2.9, "c": 0.0}, "change_of_polarisation_as_the_wall_passes_by_Berry_phases_µC_per_cm2": 117.2}, "in_PBEsol": {"lattice_Å": {"a": 4.001, "c": 6.902}, "tensile_stress_GPa": {"a": -2.9, "c": 0.0}, "change_of_polarisation_as_the_wall_passes_by_Berry_phases_µC_per_cm2": 119.2}, "band_edges": {"about": "On the k-mesh, with the potentials lined up in the middles of the domains.", "r²SCAN+rVV10": {"gap_of_a_single_domain_eV": 1.515, "gap_of_the_cell_with_walls_eV": 1.557, "shifts_of_its_valence_and_conduction_edges_eV": [0.02, 0.06]}, "HSE06": {"gap_of_a_single_domain_eV": 2.108, "gap_of_the_cell_with_walls_eV": 2.155, "shifts_of_its_valence_and_conduction_edges_eV": [0.02, 0.06]}}, "structure_in_r²SCAN+rVV10": {"about": "The atoms within 5.5 Å of the plane where the domains were joined, in Å.", "cell": [[6.937, 0.0, 0.0], [0.0, 6.962, 0.0], [0.0, 3.481, 30.434]], "atoms": ["Cd -0.518 2.222 -5.096", "Cd 2.950 4.511 -5.096", "S 0.439 4.539 -5.085", "S 3.907 2.193 -5.085", "Cd -0.510 5.710 -3.071", "Cd 2.959 1.022 -3.071", "S 0.453 1.056 -3.094", "S 3.922 5.676 -3.094", "Cd -0.480 2.255 -1.124", "Cd 2.989 4.476 -1.124", "S 0.435 4.551 -1.077", "S 3.903 2.181 -1.077", "Cd 0.621 5.735 1.138", "Cd 4.090 0.995 1.138", "S -0.293 1.069 1.090", "S 3.175 5.662 1.090", "Cd 0.652 2.228 3.083", "Cd 4.121 4.502 3.083", "S -0.311 4.536 3.109", "S 3.158 2.194 3.108", "Cd 0.660 5.700 5.113", "Cd 4.129 1.030 5.113", "S -0.297 1.056 5.095", "S 3.172 5.674 5.096"]}, "run_times": ["r²SCAN+rVV10 relaxation of the unit cell in our DFT code, with starts or steps proposed by the learned potential PET-MAD, and its Berry phases, 2 runs (4 atoms): 56 to 83 s each on 8 vCPUs (Intel Xeon).", "r²SCAN+rVV10 relaxations and elastic bands of a clean wall in our DFT code, with starts or steps proposed by the learned potential PET-MAD (60 atoms): 1,262 s on 16 vCPUs (Intel Xeon).", "r²SCAN+rVV10 single points in our DFT code, with a search for lower electronic states (60 atoms): 52 s on 16 vCPUs (AMD EPYC).", "LDA relaxation of the unit cell in our DFT code, with starts or steps proposed by the learned potential PET-MAD, and its Berry phases, 2 runs (4 atoms): 25 to 42 s each on 8 vCPUs (AMD EPYC).", "LDA single points in our DFT code, with a search for lower electronic states (60 atoms): 31 s on 16 vCPUs (AMD EPYC).", "HSE06 relaxation of the unit cell in our DFT code, with starts or steps proposed by the learned potential PET-MAD, 2 runs (4 atoms): 26 to 45 s each on 8 vCPUs (AMD EPYC, Intel Xeon).", "HSE06 single points in our DFT code, with a search for lower electronic states (60 atoms): 26 s on one H100.", "r²SCAN relaxation of the unit cell in our DFT code, with starts or steps proposed by the learned potential PET-MAD, and its Berry phases, 2 runs (4 atoms): 27 to 82 s each on 8 vCPUs (AMD EPYC, Intel Xeon).", "r²SCAN relaxations and elastic bands of a clean wall in our DFT code, with starts or steps proposed by the learned potential PET-MAD (60 atoms): 677 s on 16 vCPUs (Intel Xeon).", "r²SCAN single points in our DFT code, with a search for lower electronic states (60 atoms): 77 s on 16 vCPUs (Intel Xeon).", "PBEsol relaxation of the unit cell in our DFT code, with starts or steps proposed by the learned potential PET-MAD, and its Berry phases, 2 runs (4 atoms): 18 to 55 s each on 8 vCPUs (AMD EPYC, Intel Xeon).", "PBEsol relaxations and elastic bands of a clean wall in our DFT code, with starts or steps proposed by the learned potential PET-MAD (60 atoms): 409 s on 16 vCPUs (AMD EPYC).", "PBEsol single points in our DFT code, with a search for lower electronic states (60 atoms): 98 s on 16 vCPUs (Intel Xeon)."]}